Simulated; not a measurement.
{"formula": "CaSn4", "space_group": "Imma", "property": "optical response and colour of a metal", "method": {"name": "r²SCAN", "program": "dft", "known_error": "In our tests on 21 metals, its reflectance near 633 nm missed the measured one by 4 percentage points in the median, but by 19 to 28 in copper, TiN and AuAl₂, and in an earlier test by 38 in VN."}, "notes": ["The spectrum is that of independent particles, without local fields or spin–orbit coupling. The free electrons' damping isn't calculated, but taken as 0.1 eV. The transitions between bands are smeared by 0.1 eV, and their lifetimes, which would smooth peaks and dips, are left out.", "A reflectance is a flat surface's at normal incidence, and the colour is that of its mirror reflection in daylight. They and ε are means over polarisations. The film is free-standing and has that mean ε, and the sunlight is AM1.5G. The sphere is far smaller than the wavelength, and a value for a range is a mean over photon energy.", "The lowest plasmon is taken as the first energy at which ε₁ rises through zero with an ε₂ under 2, or under 5 if that zero is sharp. The strongest peak of energy loss can lie far higher. Over 8 eV ε₁ often grazes zero, so the plasmon can be many eV wide, and another zero could have counted. Its energy hasn't been tested against measurement.", "The remaining notes are on the crystal's structure and ground state.", "r²SCAN puts grey tin, the reference for Sn, about 0.1 eV per atom too far below white tin, the metal (against the real difference in Mehl et al., arXiv:2010.07168). So a metal's formation energy can be about 0.1 eV too high for each Sn atom, as our fit to measured intermetallics also finds, with a wide scatter. That changes its energy above the hull only where elemental Sn is a competing phase."], "caution": "The crystal's structure or ground state is in some doubt; see the notes after the results.", "structure": {"cell": {"a": 4.783, "b": 6.715, "c": 17.099}, "sites": [["Ca", "4e", 0, 0.25, 0.3855], ["Sn", "4a", 0, 0, 0], ["Sn", "4e", 0, 0.25, 0.5869], ["Sn", "8h", 0, 0.031, 0.8075]], "relaxed_in": "r²SCAN", "starting_structure": "a calculated one from the Alexandria database"}, "values": {"unscreened_plasma_energy_of_free_electrons_eV": 5.68, "least_unscreened_plasma_energy_over_polarisations_eV": 3.93, "polarisation_of_plasmon_and_onset": "along c", "lowest_plasmon_eV": 13.12, "interband_onset_eV": null, "reflectance_percent": {"450 nm": 75, "550 nm": 76, "633 nm": 77, "650 nm": 76}, "permittivity_at_633_nm": {"ε1": -23, "ε2": 25}, "interband_ε2": {"0.5 eV": 153, "0.75 eV": 94, "1 eV": 64, "1.25 eV": 45, "1.5 eV": 36, "2 eV": 24, "3 eV": 10, "5 eV": 4.3}, "plasmonic_quality_−ε1/ε2_at_633_nm": 0.91, "colour_CIELAB": {"L*": 90, "a*": 0, "b*": 1, "C*": 1}, "sunlight_absorbed_by_an_opaque_piece_percent": 22, "daylight_through_a_10_nm_film_percent": 16, "width_of_hyperbolic_range_eV": 0.0, "absorption_of_a_small_sphere_in_water_um2_per_um3": {"400 to 700 nm": 9.8, "700 to 1350 nm": 2.2}, "mean_interband_ε2_from_800_to_2500_nm": 72}, "ground_state": {"method": "r²SCAN", "program": "dft", "energy_above_hull_meV_per_atom": 104, "magnetic_order": "none"}, "notes_on_the_results": {"notes": ["The free electrons' plasma energy is 5.68 eV (6.4 along a, 3.9 along b and 6.4 along c). The plasmon is given for light polarised along c, where the crystal conducts best. With the transitions between bands, the lowest plasmon lies at 13.12 eV, where that polarisation's ε₁ rises through zero and ε₂, with the free electrons' part, is 0.17.", "For light polarised along c, the ε₂ of the transitions between bands is already over 1 at 0.3 eV, the lowest energy that is looked at, so no onset is given. A clear window, in which it stays under 1 just above the plasmon, is looked for only where the plasmon lies under 5 eV.", "At 633 nm, by axis, ε is −29 + 22i along a, −15 + 30i along b and −25 + 23i along c. Depending on the polarisation, it reflects 81% along a, 70% along b and 78% along c, a contrast of 11 points.", "The absorption of a small sphere of it in water has no strong, clear peak between 0.5 and 5 eV, but rises to 96 μm² per μm³ by 5 eV. The sphere's plasmon needs ε₁ near −3.5 and a small ε₂.", "The remaining notes are on the crystal's structure and ground state.", "Another structure of this formula, one built by analogy in space group Cmcm, lies 27 meV per atom below the crystal."]}, "run_times": {"this_property": ["r²SCAN single point with independent-particle optics (10 atoms, 240 k-points, 120-point k-mesh for the optics, 154 bands, k·p interpolation between the k-points): 3.4 min on 4 vCPUs (Intel Xeon)."]}}